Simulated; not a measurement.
{"formula": "Ca2NiIrSn2", "space_group": "Ibam", "property": "Mössbauer parameters", "of": {"nucleus": "193Ir"}, "method": {"name": "r²SCAN", "program": "dft", "known_error": "These runs use the DFT code's usual PAW data, as the ground state did."}, "notes": ["The hyperfine field rests on the calculated magnetic order, leaves out its orbital and dipolar parts, which can be as large, and isn't given as a value. It has hardly been tested at this nucleus, and may be several times off.", "Spin–orbit coupling is left out, which can move the gradients at and beside Ir and Sn. In our tests it moved some heavy elements' by next to nothing, and Bi's in Bi₂Se₃ by over half.", "The gradients are those of the magnetic state, whose order, uneven filling of the orbitals or slight distortion can give a site a gradient or an asymmetry that the structure's symmetry forbids."], "caution": "The crystal's structure or ground state is in some doubt; see the notes after the results.", "structure": {"cell": {"a": 6.256, "b": 13.973, "c": 6.265}, "sites": [["Ca", "8j", 0.2404, 0.3458, 0], ["Ni", "4a", 0, 0, 0.25], ["Ir", "4b", 0.5, 0, 0.25], ["Sn", "8j", 0.2351, 0.1021, 0]], "relaxed_in": "r²SCAN", "starting_structure": "a calculated one from the Alexandria database"}, "values": {"sites": {"Ir": {"isomer_shift_mm_per_s": -0.37, "quadrupole_splitting_mm_per_s": -0.14, "Vzz_1e21_V_per_m2": -0.93, "asymmetry": 0.01, "Vzz_axis": "along c", "contact_hyperfine_field_T": null}}}, "ground_state": {"method": "r²SCAN", "program": "dft", "energy_above_hull_meV_per_atom": 42, "magnetic_order": "ferromagnetic", "kind_of_order_is_decided_in_this_method": false}, "notes_on_the_results": {"notes": ["The parameters are for atoms at rest. Velocities are for the γ ray of 73 keV. The splitting has the sign of eQVzz, for the ground level's tabulated quadrupole moment Q of +751 mb (Stone, IAEA, INDC(NDS)-0833, 2021).", "At Ir, a coarser mesh of k-points changes the quadrupole splitting by 0.02 mm/s.", "At Ir the calculation gives a contact hyperfine field of +16.5 T, counted as positive along the crystal's net spin moment.", "By Löwdin's projections in the DFT code, Ir's d orbitals hold 8.20 electrons, and dxy + dx²−y² − (dxz + dyz)/2 − dz² is +0.15, with z along the axis of Vzz. These counts move charge from anions to cations, so they compare only between sites with like neighbours, and to about 0.03 electron. A positive imbalance makes Vzz more positive, but uneven p orbitals, which aren't counted, often outweigh it.", "The isomer shift is against Ir metal, from the density at the nucleus by a straight line that is fitted to the measured shifts of 7 sites. So few sites make the known error itself unsure, and five of them are complex ions, which we calculated in salts of our own choice.", "The remaining notes are on the crystal's structure and ground state.", "The magnetic order is undecided, since the lowest states are too close to rank with confidence. DFT often gives a metal weak moments that the real one lacks, so this one's may not be real."]}, "run_times": {"this_property": ["r²SCAN single point with electric field gradients (12 atoms, 720 k-points, spin-polarised): 83 s on 16 vCPUs (Intel Xeon).", "r²SCAN single point with electric field gradients on a coarser k-mesh as a check (12 atoms, 320 k-points, spin-polarised): 2.8 min on 4 vCPUs (Intel Xeon).", "r²SCAN single point (12 atoms, 480 k-points, spin-polarised): 98 s on 16 vCPUs (AMD EPYC).", "Together these used 59 vCPU-minutes."]}}